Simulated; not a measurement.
{"formula": "Sc2Hf3Zn2", "space_group": "R3m", "property": "Bader charges", "method": {"name": "r²SCAN, with Bader's analysis of the density", "program": "our DFT code", "known_error": "In our tests on over 100 crystals, our DFT code's and VASP's mean charges of an element differed by 0.01 e in the median, and by about 0.3 e at most, in perchlorates, where our DFT code's match a calculation with all the electrons."}, "notes": ["Sites are numbered by element in the order of the structure's list, and are given only where an element's atoms differ by 0.05 e or more.", "A Bader charge is not an oxidation state: in a salt it's usually smaller, and in an alloy it also counts how the atoms share the space.", "Our own script averages the atoms' charges, and gives any maximum of the density on a bond between two like atoms of a non-metal or metalloid to those atoms.", "Electrons between the atoms, as in an electride, count as an atom's unless the density has a maximum there.", "The values leave out spin–orbit coupling."], "values": {"mean_charges_e": {"Sc": 1.41, "Hf": -0.06, "Zn": -1.33}, "charges_of_unlike_sites_e": {"Hf1": -0.49, "Hf2": 0.82, "Hf3": -0.49, "Zn1": -1.25, "Zn2": -1.41}, "mean_basin_volumes_Å3": {"Sc": 12.8, "Hf": 22.8, "Zn": 23.9}}, "structure": {"cell": {"a": 4.814, "c": 21.206}, "sites": [["Sc", "3a", 0, 0, 0], ["Sc", "3a", 0, 0, 0.4293], ["Hf", "3a", 0, 0, 0.1657], ["Hf", "3a", 0, 0, 0.5737], ["Hf", "3a", 0, 0, 0.8399], ["Zn", "3a", 0, 0, 0.2961], ["Zn", "3a", 0, 0, 0.7077]], "relaxed_in": "r²SCAN", "starting_structure": "a calculated one from the Open Quantum Materials Database"}, "ground_state": {"method": "r²SCAN", "program": "our DFT code", "energy_above_hull_meV_per_atom": 92, "magnetic_order": "none"}, "run_times": {"this_property": ["Our DFT code, r²SCAN single point with Bader charges (7 atoms, 700 k-points): 46 s on 4 vCPUs (Intel Xeon)."]}}